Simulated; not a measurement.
{"formula": "KTlCl4", "space_group": "I4_1/a", "property": "orbital make-up of the electronic states", "method": {"name": "r²SCAN+rVV10, with Löwdin's projections of the states", "program": "our DFT code", "known_error": "In our tests on 61 crystals, our DFT code and VASP agreed within 0.05 eV on a centre and 1 point on a share nine times in ten, but another choice of orbitals often changes a share by 10 to 60% of itself, and typically moves a centre by 0.1 eV, or by 0.3 for an early metal's d and 0.7 for a metal's p."}, "notes": ["Our DFT code projects the states on free atoms' orbitals, made orthogonal by Löwdin's method, and our own script averages over energy, so counts and shares are approximate.", "A shell's centre is the mean energy of the middle 80% of its filled states, over all its element's atoms, and its marks are the means around their 10% and 90% points. Its count includes its share of the bonds, so a formally empty shell has one too.", "Energies are from the valence-band top, and states are counted down to −17 eV. A shell may have gaps between its marks, so its centre is a mean and needn't be a level. Weight in a distant band can pull a mark far out, and the centre too.", "The shares of the highest filled and the lowest empty state are means over any states that are degenerate with them. Those within 0.3 eV can differ, since a flatter band nearby can outweigh that state.", "The rest of the states lies in shells that aren't named, such as most elements' outer s, or in no orbital, as between the atoms. Most metals' empty p shells aren't projected on, so their neighbours' counts and shares take in part of that weight.", "These states are calculated without spin–orbit coupling, which would split Tl 6p.", "The remaining notes are on the crystal's structure and ground state.", "The gap of a halide in r²SCAN+rVV10 is typically 25 to 35% too narrow, by our tests."], "caution": "The crystal's structure or ground state is in some doubt; see the notes after the results.", "structure": {"origin_choice": 2, "cell": {"a": 6.888, "c": 14.901}, "sites": [["K", "4a", 0, 0.25, 0.125], ["Tl", "4b", 0, 0.25, 0.625], ["Cl", "16f", 0.1733, 0.0037, 0.7138]], "relaxed_in": "r²SCAN+rVV10", "starting_structure": "a measured one from the Crystallography Open Database"}, "values": {"filled_shells": {"K 3p": {"electrons_per_atom": 6.0, "centre_eV": -10.86, "lower_mark_eV": -10.9, "upper_mark_eV": -10.8}, "Tl 6s": {"electrons_per_atom": 1.0, "centre_eV": -5.63, "lower_mark_eV": -13.4, "upper_mark_eV": -4.7}, "Tl 6p": {"electrons_per_atom": 1.3, "centre_eV": null, "lower_mark_eV": null, "upper_mark_eV": -1.6}, "Cl 3p": {"electrons_per_atom": 5.5, "centre_eV": -0.98, "lower_mark_eV": -2.8, "upper_mark_eV": -0.2}}, "shares_within_0.3_eV_of_the_valence_band_top_percent": {"Cl 3p": 99, "the rest": 1}, "shares_within_0.3_eV_of_the_conduction_band_bottom_percent": {"Cl 3p": 44, "Tl 6s": 41, "the rest": 15}, "shares_of_the_highest_filled_state_percent": {"Cl 3p": 99, "the rest": 1}, "shares_of_the_lowest_empty_state_percent": {"Cl 3p": 40, "Tl 6s": 39, "the rest": 21}}, "ground_state": {"method": "r²SCAN+rVV10", "program": "our DFT code", "energy_above_hull_meV_per_atom": 0, "magnetic_order": "none"}, "notes_on_the_results": {"notes": ["Part of Tl 6p lies far down, among the s bands, which pull its lower mark down to −13.7 eV, and can pull its centre too, which comes out at −5.85 eV, so neither is given as a value.", "The highest energy at which K 3p holds most of the states is −10.81 eV, and the next band begins 0.85 eV above that.", "The remaining notes are on the crystal's structure and ground state.", "Only estimates put some other structures of this formula higher, so one may still be lower. They rest on stored DFT results in our DFT code's r²SCAN, shifted by a fit to the scale of our DFT code's r²SCAN+rVV10. Only the shift depends on structures that a learned potential relaxed."]}, "run_times": {"this_property": ["Our DFT code, r²SCAN+rVV10 single point with density of states (12 atoms, 4×4×4 k-mesh, 9×9×9 k-mesh for the density of states): 18 s on 16 vCPUs (AMD EPYC)."]}}